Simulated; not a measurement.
{"formula": "CmCr2B6", "space_group": "Immm", "property": "plasma frequency and Fermi velocity", "method": {"name": "r²SCAN", "program": "The DFT code and BoltzTraP2 26.3.1", "known_error": "In our tests on 28 metals, its plasma frequencies missed the measured ones by 13% in the median and were mostly too high, most of all in the magnets Fe and FeSn, at 1.7 and 2.6 times the measured."}, "notes": ["BoltzTraP2 interpolated the bands from 2823 irreducible k-points. The sums over the Fermi surface are at 300 K, without spin–orbit coupling. The plasma frequency is Drude's, unscreened. All electrons are taken to have one mean free path λ, which isn't calculated. Correlations that make electrons heavier are left out.", "In reality an actinide's 5f bands are much changed by spin–orbit coupling and by correlation, which are left out, so these figures are only a rough guide wherever those bands reach the Fermi level.", "These are the figures of the magnetic order that is given, and can change much with that order.", "The remaining notes are on the crystal's structure and ground state.", "Nearly all the compounds of Cm from which the hull is built are copies of like elements' compounds, so a missing competing phase is likelier than usual.", "r²SCAN can give a metal moments that are too large, or that the real one lacks, and can choose the wrong order."], "values": {"plasma_frequency_eV": 3.78, "rms_fermi_velocity_1e5_m_per_s": 3.93, "resistivity_times_mean_free_path_1e-16_ohm_m2": 14.5, "lowest_plasma_frequency_eV": 3.65, "highest_plasma_frequency_eV": 3.86, "resistivity_times_mean_free_path_along_best_axis_1e-16_ohm_m2": 13.2, "resistivity_times_mean_free_path_along_worst_axis_1e-16_ohm_m2": 16.0, "spin_polarisation_of_current_percent": 29}, "structure": {"cell": {"a": 3.061, "b": 6.519, "c": 8.288}, "sites": [["Cm", "2a", 0, 0, 0], ["Cr", "4j", 0.5, 0, 0.3445], ["B", "4h", 0, 0.1409, 0.5], ["B", "8l", 0, 0.2373, 0.3033]], "relaxed_in": "r²SCAN", "starting_structure": "a calculated one, made by putting other elements into a structure from the Materials Project or the Crystallography Open Database, with its cell estimated from like compounds, by learned potentials and a fit to DFT's volumes"}, "ground_state": {"method": "r²SCAN", "program": "dft", "energy_above_hull_meV_per_atom": 0, "magnetic_order": "ferrimagnetic"}, "notes_on_the_results": {"notes": ["The plasma frequency is 3.86 eV along a, 3.82 along c and 3.65 along b, with a root mean square of 3.78.", "The resistivity times λ is 13.2 × 10⁻¹⁶ Ω m² along a, 14.6 along c and 16.0 along b, with a harmonic mean of 14.5.", "The mean plasma frequency is 3.03 eV for the majority spin and 2.26 eV for the minority spin, which add in squares. In these sums the two spins have 0.18 and 0.14 states per eV and atom, with root-mean-square velocities of 4.22 and 3.53 × 10⁵ m/s. With one relaxation time, the current's spin polarisation is 29%, in favour of the majority spin."]}, "run_times": {"this_property": ["r²SCAN single point with band energies, 11 runs (9 atoms, 1,152 k-points, spin-polarised): from 33 s (bands at 320 k-points) to 93 s (bands at 154 k-points) on 16 vCPUs (Intel Xeon), summing to 9.2 min.", "BoltzTraP2, band interpolation and Boltzmann transport, 4 runs (9 atoms, 8 bands): from 8 s (154 irreducible k-points) to 58 s (2,823 irreducible k-points) on 4 vCPUs (AMD EPYC), summing to 90 s.", "Together these used 2.6 vCPU-hours."]}}